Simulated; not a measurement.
{"formula": "SrMg2FeH8", "space_group": "P-3m1", "property": "spin–orbit splittings at the band edges", "method": {"name": "r²SCAN with spin–orbit coupling", "program": "dft", "known_error": "In our tests on 11 semiconductors with no atom heavier than tellurium, r²SCAN's split-off energies were typically 5% under the measured ones (in Carrier and Wei, arXiv:cond-mat/0403409), while its gaps are usually too narrow, and its spin splittings have had only one test against measurement (Sakano et al., arXiv:1205.3005)."}, "notes": ["The bands, and so the gap, were made self-consistent with spin–orbit coupling, with no atom moved.", "The crystal has an inversion, which with time reversal keeps every level twofold, so no band's spins are split.", "The remaining notes are on the crystal's structure and ground state.", "The gap in r²SCAN is typically 20 to 30% too narrow, by our tests."], "values": {"r²SCAN_gap_without_the_coupling_eV": 2.25, "r²SCAN_gap_with_the_coupling_eV": 2.25, "valence_top_at": "L", "conduction_bottom_at": "M", "valence_spin_splitting_meV": 0, "valence_spin_splitting_coefficient_α_eV_Å": 0, "conduction_spin_splitting_meV": 0, "conduction_spin_splitting_coefficient_α_eV_Å": 0}, "structure": {"cell": {"a": 4.468, "c": 6.539}, "sites": [["Sr", "1a", 0, 0, 0], ["Mg", "2d", "1/3", "2/3", 0.3791], ["Fe", "1b", 0, 0, 0.5], ["H", "2d", "1/3", "2/3", 0.0882], ["H", "6i", 0.1611, 0.8389, 0.643]], "relaxed_in": "r²SCAN", "starting_structure": "a calculated one from the Materials Project"}, "ground_state": {"method": "r²SCAN", "program": "dft", "energy_above_hull_meV_per_atom": 0, "magnetic_order": "none"}, "notes_on_the_results": {"notes": ["Without the coupling, neither edge is a threefold level that lies clear of the other bands, so no split-off energy is given."]}, "run_times": {"this_property": ["r²SCAN+SOC single point with band energies (12 atoms, 100 k-points, with a search for the band edges over many further k-points): 5 s on 16 vCPUs (AMD EPYC)."]}}